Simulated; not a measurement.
{"formula": "Sm3SbO7", "space_group": "Cmcm", "property": "orbital make-up of the electronic states", "method": {"name": "r²SCAN, with Löwdin's projections of the states", "program": "our DFT code", "known_error": "In our tests on 61 crystals, our DFT code and VASP agreed within 0.05 eV on a centre and 1 point on a share nine times in ten, but another choice of orbitals often changes a share by 10 to 60% of itself, and typically moves a centre by 0.1 eV, or by 0.3 for an early metal's d and 0.7 for a metal's p."}, "notes": ["Our DFT code projects the states on free atoms' orbitals, made orthogonal by Löwdin's method, and our own script averages over energy, so counts and shares are approximate.", "A shell's centre is the mean energy of the middle 80% of its filled states, over all its element's atoms, and its marks are the means around their 10% and 90% points. Its count includes its share of the bonds, so a formally empty shell has one too.", "What a shell has below the lowest energy that is counted, as in the 2s bands of N, O and F, is left out, so its count can be short.", "Energies are from the valence-band top, and states are counted down to −12 eV, or −17 for Sb 5s. A shell may have gaps between its marks, so its centre is a mean and needn't be a level. Weight in a distant band can pull a mark far out, and the centre too.", "The shares of the highest filled and the lowest empty state are means over any states that are degenerate with them. Those within 0.3 eV can differ, since a flatter band nearby can outweigh that state.", "The rest of the states lies in shells that aren't named, such as most elements' outer s, or in no orbital, as between the atoms. Most metals' empty p shells aren't projected on, so their neighbours' counts and shares take in part of that weight.", "The d shell of Sm is wide enough to take in part of the neighbours' states, so its weight in the filled states can be too high.", "These states are calculated without spin–orbit coupling, which would split Sb 5p.", "The remaining notes are on the crystal's structure and ground state.", "Sm is calculated as trivalent, with its 4f electrons held in the core, so their moment and levels are left out. Its PAW file is pslibrary's, regenerated with an added f projector that was set by agreement with VASP.", "Sm's empty 4f level may really lie below the conduction band, and narrow the gap.", "The gap in r²SCAN is usually too narrow, unless a real 4f level lies inside it.", "The ground state's values with spin–orbit coupling are our DFT code's without it, plus the changes that VASP finds in r²SCAN, since our DFT code can't add it with our PAW files that hold 4f electrons in the core."], "values": {"filled_shells": {"Sm 5d": {"electrons_per_atom": 1.2, "centre_eV": -2.39, "lower_mark_eV": -4.1, "upper_mark_eV": -1.1}, "Sb 5s": {"electrons_per_atom": 0.7, "centre_eV": -7.91, "lower_mark_eV": -10.1, "upper_mark_eV": -5.6}, "Sb 5p": {"electrons_per_atom": 1.1, "centre_eV": -4.57, "lower_mark_eV": -6.2, "upper_mark_eV": -3.1}, "O 2p": {"electrons_per_atom": 5.0, "centre_eV": -2.04, "lower_mark_eV": -4.4, "upper_mark_eV": -0.7}}, "shares_within_0.3_eV_of_the_valence_band_top_percent": {"O 2p": 94, "Sm 5d": 2, "the rest": 3}, "shares_within_0.3_eV_of_the_conduction_band_bottom_percent": {"Sb 5s": 29, "O 2p": 26, "Sm 5d": 14, "the rest": 31}, "shares_of_the_highest_filled_state_percent": {"O 2p": 96, "Sm 5d": 1, "the rest": 3}, "shares_of_the_lowest_empty_state_percent": {"Sb 5s": 27, "O 2p": 23, "Sm 5d": 12, "the rest": 37}}, "structure": {"cell": {"a": 7.566, "b": 10.726, "c": 7.614}, "sites": [["Sm", "4a", 0, 0, 0], ["Sm", "8g", 0.2338, 0.2667, 0.25], ["Sb", "4b", 0, 0.5, 0], ["O", "4c", 0, 0.1353, 0.25], ["O", "4c", 0, 0.4362, 0.25], ["O", "4c", 0, 0.8703, 0.25], ["O", "16h", 0.1925, 0.3772, 0.5289]], "relaxed_in": "r²SCAN", "starting_structure": "a calculated one from the Materials Project"}, "ground_state": {"method": "r²SCAN", "program": "our DFT code", "energy_above_hull_meV_per_atom": 0, "magnetic_order_without_4f_moments": "none"}, "run_times": {"this_property": ["Our DFT code, r²SCAN single point with density of states (22 atoms, 4×4×4 k-mesh, 648-point k-mesh for the density of states): 41 s on 16 vCPUs (AMD EPYC)."]}}